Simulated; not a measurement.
{"formula": "AgAuSb4", "space_group": "P2_1/c", "property": "relaxed structure and formation energy", "method": {"name": "r²SCAN+rVV10", "program": "dft"}, "notes": ["A learned potential took the relaxation's first steps, and DFT finished it. No distortion of lower symmetry was looked for, except any that an order of spins or orbitals brings, so the crystal may be unstable against one.", "The values with spin–orbit coupling rest on a further run, with no atom moved. All the others leave it out.", "The hull is built from a list of measured and predicted phases of these elements, in the same method. Most of those were relaxed by a learned potential and then loosely by DFT, which in a few left the potential's cell as it was.", "In our tests the cohesive energies of 22 transition metals missed by 0.4 eV per atom on average, and a compound carries its elements' errors in proportion.", "The states at the Fermi level are averaged over about 0.1 eV.", "A label such as Sb1 counts that element's sites, in the structure's order.", "The formation energy is relative to fcc Ag, fcc Au and rhombohedral Sb.", "Our list of phases has no other structure of this formula, so none was compared."], "values": {"formation_energy_eV_per_atom": 0.043, "energy_above_hull_meV_per_atom": 74, "cohesive_energy_eV_per_atom": 2.98, "band_gap_eV": 0.0, "states_at_fermi_level_per_eV_per_atom": 0.41, "unenhanced_sommerfeld_coefficient_mJ_per_K2_per_mol_of_atoms": 0.98, "density_g_per_cm3": 8.7, "volume_Å3_per_atom": 25.2, "magnetic_order": "none", "formation_energy_with_spin_orbit_eV_per_atom": 0.033, "band_gap_with_spin_orbit_eV": 0.0, "states_at_fermi_level_with_spin_orbit_per_eV_per_atom": 0.43, "dimensions_of_bonding": 3, "is_polar": false, "nearest_neighbours_Å": {"Au–Sb": 2.77, "Ag–Sb": 2.79}, "neighbours": {"Ag": "6 Sb (4 at 2.79 and 2 at 2.80 Å) [octahedron, angles 85 to 95°]", "Au": "6 Sb (2 at 2.77, 2 at 2.78 and 2 at 2.79 Å) [octahedron, angles 85 to 95°]", "Sb1": "1 Au at 2.77 Å, 2 Ag at 2.79 Å and 1 Sb at 2.87 Å", "Sb2": "2 Au at 2.78 and 2.79 Å, 1 Ag at 2.80 Å and 1 Sb at 2.88 Å"}, "lowest_mixture_of_other_formulas": [{"formula": "Sb", "share_of_atoms": 0.444}, {"formula": "AuSb2", "space_group": "Pa-3", "share_of_atoms": 0.333, "formation_energy_eV_per_atom": -0.055, "structure_is_from": "the Materials Project"}, {"formula": "Ag3Au", "space_group": "Pm-3m", "share_of_atoms": 0.222, "formation_energy_eV_per_atom": -0.058, "structure_is_from": "the Materials Project"}], "energy_above_that_mixture_meV_per_atom": 74}, "structure": {"cell": {"a": 6.725, "b": 6.712, "c": 6.7, "beta": 90.48}, "sites": [["Ag", "2a", 0, 0, 0], ["Au", "2d", 0.5, 0, 0.5], ["Sb", "4e", 0.1248, 0.1231, 0.3787], ["Sb", "4e", 0.377, 0.6237, 0.3745]], "relaxed_in": "r²SCAN+rVV10", "before_relaxation": {"source": "a calculated one from the Alexandria database", "space_group": "P2_1/c", "cell": {"a": 6.807, "b": 6.798, "c": 6.788, "beta": 90.61}, "sites": [["Ag", "2a", 0, 0, 0], ["Au", "2d", 0.5, 0, 0.5], ["Sb", "4e", 0.1245, 0.1232, 0.3792], ["Sb", "4e", 0.3769, 0.6235, 0.3744]]}}, "notes_on_the_results": {"notes": ["No lower state came from starting with parallel spins."], "on_the_method": {"known_error": "On compounds with a large volume per atom in our tests, it missed measured formation enthalpies by 0.06 eV per atom and volumes by 1.7% on average. Its competing phases and elements may have used any of our builds. Put on one zero, their energies agreed within 0.13 meV per atom in nine of ten, but about one magnetic run in fifty ended in another state."}}, "run_times": {"relaxation_and_ground_state": ["The learned potential PET-MAD, first guess at the structure, which DFT may not use (12 atoms): 12 s on 4 vCPUs (AMD EPYC).", "r²SCAN+rVV10 single point (12 atoms, 36 k-points, spin-polarised): 52 s on 4 vCPUs (Intel Xeon).", "r²SCAN+rVV10 single point, 4 runs (12 atoms): from 8 s (108 k-points, light settings) to 11 s (108 k-points, spin-polarised, light settings) on 16 vCPUs (AMD EPYC), summing to 37 s.", "r²SCAN+rVV10 relaxation (12 atoms, 128 k-points, 5 steps): 18 s on 16 vCPUs (AMD EPYC).", "r²SCAN+rVV10 single point with band energies (12 atoms, 150 k-points, bands at 236 k-points): 25 s on 16 vCPUs (AMD EPYC).", "r²SCAN+rVV10 single point with density of states (12 atoms, 54 k-points, 432-point k-mesh for the density of states): 9 s on 16 vCPUs (AMD EPYC).", "r²SCAN+rVV10+SOC single point with density of states (12 atoms, 54 k-points, 432-point k-mesh for the density of states): 49 s on 16 vCPUs (AMD EPYC).", "Together these used 41 vCPU-minutes."]}}